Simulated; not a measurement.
{"formula": "TiNbB4", "space_group": "Immm", "property": "electric field gradients and quadrupole couplings", "method": {"name": "r²SCAN", "program": "dft", "known_error": "In our tests on 74 crystals, 83 quadrupole couplings of various elements lay typically 10% from the measured ones, and within 25% four times in five, though small ones can be far off."}, "notes": ["The gradients are for atoms at rest. Vzz is the tensor's principal value of largest size. A coupling is the size of eQVzz/h, for the isotope's tabulated quadrupole moment Q (Stone, IAEA, INDC(NDS)-0833, 2021)."], "caution": "Some of these results are doubtful; see the notes after them.", "values": {"sites": {"Ti": {"Vzz_1e21_V_per_m2": 2.31, "asymmetry": 0.18, "isotope": "49Ti", "quadrupole_coupling_size_MHz": 13.8, "highest_NQR_line_MHz": 2.95}, "Nb": {"Vzz_1e21_V_per_m2": 3.74, "asymmetry": 0.25, "isotope": "93Nb", "quadrupole_coupling_size_MHz": 28.9, "highest_NQR_line_MHz": 4.79}, "B": {"Vzz_1e21_V_per_m2": 0.17, "asymmetry": 0.14, "Vzz_axis": "along c", "isotope": "11B", "quadrupole_coupling_size_MHz": 0.167, "highest_NQR_line_MHz": 0.084}}}, "structure": {"cell": {"a": 3.068, "b": 5.312, "c": 6.541}, "sites": [["Ti", "2a", 0, 0, 0], ["Nb", "2c", 0.5, 0.5, 0], ["B", "8l", 0, 0.3336, 0.2523]], "relaxed_in": "r²SCAN", "starting_structure": "a calculated one from the Alexandria database"}, "ground_state": {"method": "r²SCAN", "program": "dft", "energy_above_hull_meV_per_atom": 0, "magnetic_order": "none"}, "notes_on_the_results": {"notes": ["Among the atoms of B, Vzz lies along 2 different directions.", "By Löwdin's projections, B's p orbital along the axis of Vzz holds 0.91 electrons, and the two across it 0.86 each on average. These counts move charge from anions to cations, so they compare only between sites with like neighbours, and to about 0.03 electron. In our tests an imbalance of under 0.2 electron followed the gradient poorly.", "At Ti and Nb, a coarser mesh of k-points may change the gradient by up to a quarter, or by 0.04 × 10²¹ V/m² where it is small."]}, "run_times": {"this_property": ["r²SCAN single point with electric field gradients (6 atoms, 7,776 k-points): 10 s on 16 vCPUs (AMD EPYC).", "r²SCAN single point with electric field gradients (6 atoms, 3,600 k-points): 14 s on 4 vCPUs (AMD EPYC).", "r²SCAN single point (6 atoms, 1,728 k-points): 9 s on 4 vCPUs (AMD EPYC).", "Together these used 4.2 vCPU-minutes."]}}